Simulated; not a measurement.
{"formula": "KCuZrSe3", "space_group": "Cmcm", "property": "point defect", "of": {"defect": "K vacancy"}, "method": {"name": "DD-RSH-CAM supercell at one k-point, with the atoms held where r²SCAN left them after a search in PBEsol, and corrected for its size", "program": "VASP 6.6.1, with our DFT code for the band gap and the permittivities, and pydefect 0.10.1 for the correction"}, "notes": ["Charges from +1 to −1 were calculated, in a supercell of 60 atoms whose images lie 10.2 Å apart. There, at one mean-value k-point, away from Γ, VASP relaxed five defect structures with PBEsol, and then, with r²SCAN, the best at each charge that the defect held. A relaxation stops, often at its first step in the second functional, once it is predicted to gain under 4 meV more in the first or 8 meV in the second, and that gain is counted. One that runs out of steps may have up to 50 meV left. The size correction (after Kumagai and Oba) uses a static permittivity of 8 to 137 by axis, from our DFT code's perturbation theory with r²SCAN. That functional gives this crystal a direct gap of only 0.51 eV, so the permittivity is a rough one, from a coarse k-mesh that avoids the points of high symmetry.", "A shallow level's depth isn't the hybrid's own, since the model takes its mass and permittivity from the study in r²SCAN.", "The remaining notes are on the crystal's structure and ground state.", "r²SCAN puts Cu's and Ag's filled d levels too high, so such a compound's gap is typically 0.6 to 1.1 eV too narrow, and can close."], "caution": "Some of these results are doubtful; see the notes after them.", "values": {"host_band_gap_eV": 1.26, "stable_charges": [0, -1], "transition_levels": [{"charges": "0/-1", "above_valence_band_eV": 0.0, "below_conduction_band_eV": 1.26, "kind": "shallow acceptor"}]}, "structure": {"cell": {"a": 3.898, "b": 14.682, "c": 10.206}, "sites": [["K", "4c", 0, 0.2519, 0.25], ["Cu", "4c", 0, 0.5328, 0.25], ["Zr", "4a", 0, 0, 0], ["Se", "4c", 0, 0.9328, 0.25], ["Se", "8f", 0, 0.3765, 0.5541]], "relaxed_in": "r²SCAN", "starting_structure": "a calculated one from the Materials Project"}, "ground_state": {"method": "r²SCAN", "program": "our DFT code", "energy_above_hull_meV_per_atom": 0, "magnetic_order": "none"}, "notes_on_the_results": {"notes": ["Those differ slightly, which adds to the error of any difference between the runs, and can by itself fail a check.", "VASP then ran DD-RSH-CAM on two of the defect's structures and on the perfect cell, with the atoms held. Those are the states that were stable in r²SCAN or might become so, and the hybrid hasn't tested any other charge. The valence-band top is the perfect cell's highest level, moved by r²SCAN's step from its k-point to the true top, and the gap of 1.3 eV is DD-RSH-CAM's by our DFT code. DD-RSH-CAM's share of exact exchange falls from 100% at short range to 11% at long range, which is the inverse of the crystal's electronic permittivity, and is half way between at 0.4 Å. Where a band edge is made of d levels whose shell isn't full, DD-RSH-CAM's gap can be far too wide: by 1 to 3 eV in the monoxides from MnO to NiO (Liu et al., 2020, J. Phys.: Condens. Matter 32, 015502). In our tests it is 0.7 eV too wide in TiO₂, whose shell is empty, and in LiCoO₂, whose cobalt has no moment, it is 6.5 eV where HSE06 gives 4.2. In our tests DD-RSH-CAM gives Cu₂O its measured gap, but makes those of CuCl, CuBr and CuI 0.5 to 0.8 eV too wide.", "As the Fermi level rises through the gap, the defect's charge goes from 0 to −1. (0/−1) is shallow: no deeper state of its hole was found, and a hydrogen-like model with a calculated band mass of 0.44 free-electron masses binds it by under 0.01 eV. No positive state was found to be stable in the gap.", "Counting from the valence-band top, the study from r²SCAN's energies, in HSE06's gap of 1.0 eV, has (0/−1) shallow, under 0.01 eV from the valence-band top by a hydrogen-like model.", "At a charge of −1, its 8 nearest Se (at first 3.29 to 3.60 Å away) move by under 0.05 Å on average, its 2 nearest Cu (at first 3.76 Å away) move about 0.05 Å outwards, and its 2 nearest K (at first 3.90 Å away) move about 0.2 Å inwards.", "In DD-RSH-CAM some of the charge is in a band at a charge of 0, so that state is left out.", "These further numbers aren't settled. A state at a charge of 0 isn't counted, since some of the charge is in a band. If it is counted, then by DD-RSH-CAM's own states, at 0 and −1, (0/−1) lies 0.08 eV above the valence-band top. The energy of so spread a hole depends on the cell. At its one k-point, the perfect crystal's highest filled level lies 0.15 eV below the valence-band top, and the hole gains up to 0.18 eV by exchange with itself."], "on_the_method": {"known_error": "This sort of defect wasn't checked systematically, but donors' levels deeper than 0.1 eV were 0.4 eV from measured ones on average, and anion vacancies' 0.2 eV."}}, "run_times": {"this_property": ["Our DFT code, r²SCAN DFPT permittivity and Born charges with their ground state (12 atoms, 144 k-points, further k-points of its own for the field's response): 4.6 min on 4 vCPUs (AMD EPYC 9R45).", "Our DFT code, RPA@r²SCAN dielectric matrix at one q-point with its ground state (12 atoms, 3 k-points, 1,218 empty bands, 150 eV screening cutoff): 19 s on 16 vCPUs (AMD EPYC).", "Our DFT code, DD-RSH-CAM single point (12 atoms, 81 k-points): 96 s on 16 vCPUs (AMD EPYC 9R45).", "Our DFT code, DD-RSH-CAM's screened stand-in single point with band energies (12 atoms, 81 k-points, bands at 3 k-points): 2.8 min on 16 vCPUs (AMD EPYC).", "Our DFT code, r²SCAN single point (12 atoms, 48 k-points): 15 s on 4 vCPUs (Intel Xeon Platinum 8488C).", "Our DFT code, HSE06 single point with band energies (12 atoms, 81 k-points, bands at 3 k-points): 5.0 min on 16 vCPUs (Intel Xeon).", "Our DFT code, r²SCAN single point with band energies (12 atoms, 81 k-points, bands at 4 k-points): 9 s on 4 vCPUs (AMD EPYC).", "Our DFT code, r²SCAN DFPT permittivity and Born charges with their ground state (12 atoms, 48 k-points): 2.6 min on 16 vCPUs (AMD EPYC).", "Our DFT code, r²SCAN DFPT Γ-point phonons with their ground state (12 atoms, 48 k-points): 41 min on 16 vCPUs (Intel Xeon).", "pydefect, finite-size charge corrections, 5 runs: 3 to 4 s each on 4 vCPUs, summing to 16 s.", "Its runs, timed or not, include those on the perfect crystal, and the semilocal search for the defect's structures."]}}